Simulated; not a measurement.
{"formula": "InZr5S8", "space_group": "C2/m", "property": "optical response and colour of a metal", "method": {"name": "r²SCAN", "program": "dft", "known_error": "In our tests on 21 metals, its reflectance near 633 nm missed the measured one by 4 percentage points in the median, but by 19 to 28 in copper, TiN and AuAl₂, and in an earlier test by 38 in VN."}, "notes": ["The spectrum is that of independent particles, without local fields or spin–orbit coupling. The free electrons' damping isn't calculated, but taken as 0.1 eV. The transitions between bands are smeared by 0.1 eV, and their lifetimes, which would smooth peaks and dips, are left out.", "A reflectance is a flat surface's at normal incidence, and the colour is that of its mirror reflection in daylight. They and ε are means over polarisations. The film is free-standing and has that mean ε, and the sunlight is AM1.5G. The sphere is far smaller than the wavelength, and a value for a range is a mean over photon energy. The dip is the lowest clear local minimum from 390 to 750 nm, and its place is only rough.", "The lowest plasmon is taken as the first energy at which ε₁ rises through zero with an ε₂ under 2, or under 5 if that zero is sharp. The strongest peak of energy loss can lie far higher. Over 8 eV ε₁ often grazes zero, so the plasmon can be many eV wide, and another zero could have counted. Its energy hasn't been tested against measurement."], "caution": "The crystal's structure or ground state is in some doubt; see the notes after the results.", "values": {"unscreened_plasma_energy_of_free_electrons_eV": 1.9, "least_unscreened_plasma_energy_over_polarisations_eV": 1.23, "polarisation_of_plasmon_and_onset": "in the direction in which the crystal conducts best", "lowest_plasmon_eV": 19.32, "interband_onset_eV": null, "reflectance_percent": {"450 nm": 27, "550 nm": 20, "633 nm": 21, "650 nm": 23}, "permittivity_at_633_nm": {"ε1": 2.5, "ε2": 3.9}, "dip_in_reflectance": {"wavelength_nm": 580, "reflectance_percent": 19}, "interband_ε2": {"0.5 eV": 38, "0.75 eV": 27, "1 eV": 20, "1.25 eV": 14, "1.5 eV": 7.7, "2 eV": 3.8, "3 eV": 7.0, "5 eV": 7.0}, "colour_CIELAB": {"L*": 53, "a*": 3, "b*": -11, "C*": 11}, "sunlight_absorbed_by_an_opaque_piece_percent": 61, "daylight_through_a_10_nm_film_percent": 67, "width_of_hyperbolic_range_eV": 0.0, "absorption_of_a_small_sphere_in_water_um2_per_um3": {"400 to 700 nm": 13, "700 to 1350 nm": 14}, "mean_interband_ε2_from_800_to_2500_nm": 20}, "structure": {"cell": {"a": 18.673, "b": 3.615, "c": 9.448, "beta": 104.11}, "sites": [["In", "2a", 0, 0, 0], ["Zr", "2d", 0, 0.5, 0.5], ["Zr", "4i", 0.1653, 0, 0.4912], ["Zr", "4i", 0.2062, 0, 0.8486], ["S", "4i", 0.076, 0, 0.6647], ["S", "4i", 0.2594, 0, 0.3288], ["S", "4i", 0.339, 0, 0.0017], ["S", "4i", 0.4114, 0, 0.6723]], "relaxed_in": "r²SCAN", "starting_structure": "a guess, made by putting other elements into another crystal's structure, and relaxing or resizing it with learned potentials"}, "ground_state": {"method": "r²SCAN", "program": "dft", "energy_above_hull_meV_per_atom": 59, "magnetic_order": "none", "kind_of_order_is_decided_in_this_method": false}, "notes_on_the_results": {"notes": ["The free electrons' plasma energy is 1.90 eV (2.7 along b, 1.5 at 29° from a and 1.2 at 43° from c). The plasmon is given for light polarised in the direction in which the crystal conducts best. That polarisation's ε₁ first rises through zero at 1.93 eV, but with an ε₂ of 4.2 that is too damped to count as a plasmon. With such a loss a zero counts only if its width is under a fifth of its energy, and this one's width is 0.88 eV. The lowest zero that is sharp, or has little loss, is the plasmon at 19.32 eV.", "Up to 8 eV, the mean ε₂ of the transitions between bands has local peaks of 7.5 at 3.3 eV and 8.3 at 5.5 eV. For light polarised in the direction in which the crystal conducts best, the ε₂ of the transitions between bands is already over 1 at 0.3 eV, the lowest energy that is looked at, so no onset is given. A clear window, in which it stays under 1 just above the plasmon, is looked for only where the plasmon lies under 5 eV.", "At 633 nm, by axis, ε is 0.33 + 4.0i along b, 2.8 + 2.9i perpendicular to the bc plane and 4.4 + 4.9i along c. Depending on the polarisation, the reflectance runs from 14 to 26%, a contrast of 12 points.", "Between 0.5 and 5 eV, a small sphere of it in water absorbs with its most prominent peak at 1.68 eV, where its cross-section for each volume is 27 μm² per μm³ and ε is −3.0 + 4.9i for the polarisation that absorbs most. By 5 eV that cross-section has risen further, to 32. The sphere's plasmon needs ε₁ near −3.5 and a small ε₂.", "From 0.3 eV, the lowest energy that is looked at, to 1.12 eV, ε₁ is negative for one polarisation and positive for another, and that is the widest of several such stretches. But to count as hyperbolic it has to be larger in size than ε₂ in both, and no such range is 0.05 eV wide. Within that stretch it comes nearest at 0.30 eV, where ε is −42 + 60i along b and 29 + 50i at 50° from c.", "The remaining notes are on the crystal's structure and ground state.", "The magnetic order is undecided, since the lowest states are too close to rank with confidence."]}, "run_times": {"this_property": ["r²SCAN single point with independent-particle optics (14 atoms, 192 k-points, 96-point k-mesh for the optics, 175 bands, k·p interpolation between the k-points): 39 s on 16 vCPUs (AMD EPYC)."]}}